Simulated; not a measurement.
{"property": "adsorption energy", "adsorbate": "NH2", "adsorbate_name": "amino radical", "adsorbate_formula": "H2N", "surface": "bare Cu(111)", "series": ["Adsorption of NHx on bare Cu(111), changing the number of H", "Adsorption of the radicals CH3, NH2, OH and F on bare Cu(111), changing the element", "Adsorption of NH2 on the close-packed faces of bare metals, changing the metal", "Adsorption of NH2 on bare Cu, changing the face", "Adsorption of NH2 on the metals, nitrides and oxides that meet in selective deposition, changing the surface"], "definition": "The energy of the slab with one adsorbate, less those of the relaxed clean slab and the free adsorbate, so that a negative one means binding. It has no zero-point, thermal or spin–orbit term.", "method": "Plane-wave PAW DFT, with a dipole correction and Gaussian smearing of 0.2 eV, extrapolated to none. r²SCAN+rVV10 relaxed the slabs at a cutoff of 570 eV with a shifted 2×2 mesh, and their energies are single points with a shifted 4×4 mesh. rev-vdW-DF2, vdW-DF2 and RPBE each relaxed the lowest structure and its references again, with no search of its own (so a looser form may be lower in it) and with the slab scaled to its own lattice, at 510 eV (570 for vdW-DF2). The free adsorbate is in a box, at Γ with 0.01 eV of smearing. The DFT code's cutoffs are the middle of a smooth edge, and its single points have its search for lower electronic states. The slab's runs have no spin, and that with the adsorbate was tested for a magnetic state.", "slab": "The slab was cut from the bulk crystal, with 4 atomic layers. The lowest 2 are held at the bulk's places. Its cell has 64 Cu, and one adsorbate on one side, which is 1.14 per nm².", "search": "The learned potential PET-MAD with D3 and another learned potential proposed poses from 208 starts and 32 further moves. DFT took a few steps in 10 trials, and went on to relax 3. The search was for the whole molecule, and didn't look for its reactions, whose products may lie much lower. Starts were put in contact, so a barrier may lie between the gas and a structure here.", "known_errors": "Against 21 measured energies of atoms, CH₃, CO and NO on late transition metals, most at a higher coverage than ours, r²SCAN+rVV10 failed our check. It missed them by 0.55 eV on average (23% of their mean), always binding too strongly, and changes between like cases by 0.14 eV (38%). The other methods' errors in the energies were 20% in rev-vdW-DF2, 8% in vdW-DF2 and 8% in RPBE. For CO and NO alone r²SCAN+rVV10's error was 51%, and it put CO on another site on 4 of 5 metals where it is measured on top. Against the RPA on its own structures, on Cu, Ru, Mo and TiN, r²SCAN+rVV10 bound molecules more strongly by 0.42 eV on average (44%, in 38 cases), and atoms and radicals by 0.45 eV (12%, in 17). rev-vdW-DF2 did so by 21% and 13%. In 70 random cases, two searches that were at least as thorough as this one differed by over 0.05 eV in five (by up to 1.2 eV, or about 50%), and in a sixth only one of them found a minimum with the molecule whole. So a lower structure is missed in a few per cent or more. In 25 cases, 1.3 to 2 times the area moved the energy by 0.02 eV on average (1%), and 0.19 at most. On ten metallic faces two more held layers moved CO's and O's energies by 0.06 eV on average (2%), and by 0.13 at most.", "adsorption_energy_eV": {"r²SCAN+rVV10": -2.53, "rev-vdW-DF2": -2.53, "vdW-DF2": -2.09, "RPBE": -1.98}, "agreement": "The 4 functionals agree on the sign. They span 0.55 eV, or 22% of r²SCAN+rVV10's value.", "in_r²SCAN+rVV10": {"geometry": {"about": "A bond here is a distance within 0.4 Å of the sum of two covalent radii, or 0.3 Å with H.", "binding": "Its N is bonded to 2 Cu of the surface.", "bonds_to_the_surface": {"adsorbate N (which had bonds to 2 H) to surface Cu": {"ang": [1.96, 1.96], "bond_index_ICOBI": [0.3, 0.3]}}, "height_of_its_lowest_N_over_the_outermost_Cu_ang": 1.6, "its_most_changed_bonds_free_and_adsorbed_ang": {"N–H": [[1.026, 1.015], [1.026, 1.015]]}, "angles_free_and_adsorbed_deg": {"at its bonded N": [[102.8], [106.4]]}, "largest_move_in_the_slab_but_for_H_ang": {"Cu": 0.13}, "shortest_distance_to_its_periodic_images_ang": 8.7}, "parts_of_the_energy_eV": {"straining_the_slab": 0.13, "straining_the_adsorbate": 0.02, "joining_the_two_in_those_shapes": -2.68}, "rVV10's_term_within_the_whole_eV": -0.15, "bader_charges_e": {"net_on_the_adsorbate's_atoms": -0.44, "at_its_closest_bonds_before_and_after": {"adsorbate N (which had bonds to 2 H)": [-0.67, -1.19], "surface Cu": [-0.03, 0.21]}}, "dipole_of_the_free_adsorbate_debye": 1.77, "work_function_clean_and_covered_eV": [4.93, 4.47], "d_band_centre_of_the_clean_site_from_the_fermi_level_eV": {"Cu": -2.6}, "moments_muB": {"free_adsorbate": 1.0, "clean_slab": 0.0, "slab_with_the_adsorbate": 0.0, "of_which_on_the_adsorbate_by_hirshfeld": 0.0}, "vibrations": {"about": "Harmonic and unscaled. The slab is fixed but for atoms bonded to the adsorbate (unless 6.5 or more times as heavy as their partner), so some modes are partly the slab's. The zero-point change is with all of it fixed. The adsorbed list has only modes with over 12% of their kinetic energy on the adsorbate. Modes against the surface are rough, and those under 100 cm⁻¹ aren't listed.", "free_per_cm": [3455, 3361, 1531], "adsorbed_per_cm": [3533, 3450, 1557, 644, 589, 563, 486, 358, 128, 125, 119], "change_of_zero_point_energy_on_adsorption_eV": 0.18}, "structure": {"about": "In Å, from the slab's nearest atom, with z along the outward normal.", "cell_ang": [[10.07, 0.0, 0.0], [-5.035, 8.721, 0.0], [0.0, 0.0, 23.0]], "adsorbate": ["N -0.68 -1.10 1.48", "H 0.02 -1.50 2.10", "H -1.39 -0.69 2.08"], "nearest_atoms_of_the_slab": ["Cu 0.00 0.00 0.00", "Cu -1.29 -2.24 0.00", "Cu -2.60 0.01 -0.18", "Cu 1.30 -2.24 -0.18", "Cu -1.29 2.17 -0.14", "Cu -3.82 -2.21 -0.14", "Cu 2.51 -0.02 -0.14", "Cu -0.01 -4.40 -0.14", "Cu -0.03 -1.48 -2.13", "Cu -1.26 0.69 -2.14"]}}, "as_the_other_functionals_relaxed_it": {"rev-vdW-DF2": {"lattice_longer_by_percent": 1.3, "bond_from_its_N_to_Cu_ang": 1.98}, "vdW-DF2": {"lattice_longer_by_percent": 5.4, "bond_from_its_N_to_Cu_ang": 2.02}, "RPBE": {"lattice_longer_by_percent": 3.2, "bond_from_its_N_to_Cu_ang": 2.0}}, "orbital_levels_from_the_vacuum_eV": {"about": "An empty level within 1.2 eV of the vacuum is left out.", "r²SCAN+rVV10": {"free_adsorbate": {"highest_filled": -7.51, "lowest_empty": -3.56}}}, "runs_below": "They are those on the slab with its adsorbate, and any that ran out of memory. The references' had like inputs, and are left out with their warnings. The first steps were stopped after six on purpose, which the DFT code can call a failure.", "run_times": ["relaxations with a learned potential, and not DFT, 2 runs (67 atoms): 1 to 9 s each on one shared H100.", "anneals by molecular dynamics, and relaxations with a learned potential, and not DFT (67 atoms): 24 s on one shared H100.", "search for poses with the learned potential PET-MAD-S 1.6.0 and D3 (67 atoms): 460 s on 16 vCPUs (AMD EPYC).", "r²SCAN+rVV10 first steps from several poses in the DFT code, 3 runs (67 atoms): 191 to 374 s each on 8 vCPUs (AMD EPYC).", "r²SCAN+rVV10 relaxation, 2 runs (67 atoms): 82 to 84 s each on 8 vCPUs (AMD EPYC).", "r²SCAN+rVV10 forces at displaced structures, for vibrations, in the DFT code (67 atoms): 968 s on 8 vCPUs (AMD EPYC).", "r²SCAN+rVV10 single point (67 atoms): 620 s on 16 vCPUs (AMD EPYC).", "rev-vdW-DF2 relaxation (67 atoms): 55 s on 8 vCPUs (AMD EPYC).", "rev-vdW-DF2 single point (67 atoms): 74 s on 8 vCPUs (AMD EPYC).", "vdW-DF2 relaxation (67 atoms): 103 s on 8 vCPUs (AMD EPYC).", "vdW-DF2 single point (67 atoms): 51 s on 16 vCPUs (AMD EPYC).", "RPBE relaxation (67 atoms): 56 s on 8 vCPUs (AMD EPYC).", "RPBE single point (67 atoms): 39 s on 16 vCPUs (AMD EPYC)."]}